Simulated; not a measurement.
{"formula": "YCuS2", "space_group": "Pnma", "property": "Seebeck coefficient against doping and temperature", "of": {"carriers": "holes"}, "method": {"name": "Boltzmann equation at a constant relaxation time, on HSE06's bands with spin–orbit coupling, as our own script fitted them to its levels and r²SCAN's", "program": "The DFT code and BoltzTraP2 26.3.1"}, "notes": ["BoltzTraP2 interpolated the bands from 275 k-points that symmetry leaves distinct, and misses further points near the edges by about 2 meV.", "Each mass is that of one parabolic band with as many holes and the same conductivity or Seebeck coefficient.", "The values without an axis are for grains of all orientations side by side.", "While one sign of carrier conducts, the coefficient depends on how the relaxation time changes with energy, and not on its length. The second set of values has scattering in proportion to the density of states, which in doped crystals missed measurements by more, nearly always falling short, and sometimes had the wrong sign.", "Doping only moves the Fermi level in the static crystal's bands, which is crude at 10²¹ per cm³. Phonon drag and polarons are left out, and whether the crystal can be so doped or so heated isn't calculated.", "The remaining notes are on the crystal's structure and ground state.", "r²SCAN puts Cu's and Ag's filled d levels too high, so such a compound's gap is typically 0.6 to 1.1 eV too narrow, and can close."], "caution": "Some of these results are doubtful; see the notes after them.", "structure": {"cell": {"a": 13.454, "b": 3.946, "c": 6.245}, "sites": [["Y", "4c", 0.1345, 0.25, 0.0023], ["Cu", "4c", 0.4565, 0.25, 0.1218], ["S", "4c", 0.2979, 0.25, 0.2562], ["S", "4c", 0.4612, 0.25, 0.7461]], "relaxed_in": "r²SCAN", "starting_structure": "a measured one from the Crystallography Open Database"}, "values": {"net_doping_per_cm3": [1e+18, 1e+19, 1e+20, 1e+21], "seebeck_coefficient_microvolt_per_K": {"300 K": [591, 394, 209, 66], "600 K": [687, 489, 294, 121], "900 K": [742, 544, 347, 164]}, "seebeck_coefficient_with_scattering_by_density_of_states_microvolt_per_K": {"300 K": [499, 306, 143, 35], "600 K": [618, 420, 231, 73], "900 K": [676, 478, 283, 106]}, "seebeck_coefficient_by_axis_microvolt_per_K": {"a": {"300 K": [557, 360, 174, 38], "600 K": [644, 446, 252, 91], "900 K": [706, 508, 313, 145]}, "b": {"300 K": [602, 407, 229, 85], "600 K": [715, 517, 322, 141], "900 K": [766, 568, 371, 181]}, "c": {"300 K": [601, 403, 212, 58], "600 K": [684, 486, 290, 112], "900 K": [733, 535, 338, 153]}}, "conductivity_over_relaxation_time_1e18_per_ohm_m_s": {"300 K": [0.022, 0.22, 2.2, 20], "600 K": [0.021, 0.21, 2.1, 19], "900 K": [0.019, 0.19, 1.9, 17]}, "conductivity_over_relaxation_time_by_axis_1e18_per_ohm_m_s": {"a": {"300 K": [0.016, 0.16, 1.4, 7.4], "600 K": [0.011, 0.11, 1.0, 6.6], "900 K": [0.0081, 0.08, 0.78, 6.0]}, "b": {"300 K": [0.019, 0.19, 1.9, 23], "600 K": [0.021, 0.21, 2.1, 23], "900 K": [0.021, 0.21, 2.1, 22]}, "c": {"300 K": [0.032, 0.32, 3.3, 30], "600 K": [0.031, 0.31, 3.0, 27], "900 K": [0.027, 0.27, 2.7, 24]}}, "fermi_level_below_the_valence_band_top_eV": {"300 K": [-0.1, -0.04, 0.03, 0.16], "600 K": [-0.27, -0.15, -0.03, 0.15], "900 K": [-0.47, -0.29, -0.11, 0.11]}, "conductivity_mass_in_electron_masses": {"300 K": [1.3, 1.3, 1.3, 1.4], "600 K": [1.4, 1.4, 1.4, 1.5], "900 K": [1.5, 1.5, 1.5, 1.6]}, "seebeck_mass_in_electron_masses": {"300 K": [2.1, 2.1, 2.2, 2.2], "600 K": [2.2, 2.2, 2.3, 2.3], "900 K": [2.3, 2.3, 2.3, 2.3]}, "highest_power_factor_over_relaxation_time_1e10_W_per_m_K2_s": {"300 K": 11, "600 K": 28, "900 K": 46}, "doping_at_that_power_factor_per_cm3": {"300 K": 3e+20, "600 K": 7e+20, "900 K": 1e+21}, "seebeck_coefficient_at_that_power_factor_microvolt_per_K": {"300 K": 136, "600 K": 146, "900 K": 164}, "gap_of_these_bands_eV": 2.66}, "ground_state": {"method": "r²SCAN", "program": "dft", "energy_above_hull_meV_per_atom": 0, "magnetic_order": "none"}, "notes_on_the_results": {"notes": ["The bands are r²SCAN's, corrected by a fit to HSE06's own levels at 50 k-points. Near the edges the fit misses a point that is left out of it by about 17 meV, on average.", "The bands have a gap of 2.66 eV, against a gap of 1.90 eV in r²SCAN with spin–orbit coupling.", "Within 0.3 eV of their top, the valence bands have maxima at Γ (one valley), at Γ (one valley, 0.03 eV lower), at Γ (one valley, 0.07 eV lower) and at Γ (one valley, 0.24 eV lower). Near the valence band's top the fit misses one of HSE06's own levels by 53 meV, so a valley there may be only the fit's, and the holes' masses and coefficients may be well off.", "The highest power factor is sought among the dopings of 10¹⁷ to 10²¹ per cm³ that give the coefficient the carriers' own sign, and leave the Fermi level within 0.5 eV of the gap. At 900 K it is still rising at one of those limits."], "on_the_method": {"known_error": "In our only tests with gaps over 1 eV in r²SCAN, on three oxides and TiCoSb, whose gaps reach 2.2 eV, it fell short of all 14 measured coefficients, typically by a third."}}, "run_times": {"this_property": ["r²SCAN+SOC single point with band energies, 8 runs (16 atoms, 30 k-points): from 12 s (bands at 8 k-points) to 1.9 min (bands at 68 k-points) on 16 vCPUs, summing to 5.5 min.", "Gaussian-process model of a hybrid's correction to the bands, 4 runs: 2 to 3 s each on 4 vCPUs (AMD EPYC), summing to 10 s.", "HSE06+SOC single point with band energies, 6 runs (16 atoms, 18 k-points, light settings): from 95 s (bands at 6 k-points) to 2.4 min (bands at 9 k-points) on 32 vCPUs (AMD EPYC), summing to 12 min.", "BoltzTraP2, band interpolation and Boltzmann transport (16 atoms, 17 bands, 275 irreducible k-points): 3 s on 4 vCPUs (AMD EPYC).", "BoltzTraP2, band interpolation and search for valleys (16 atoms, 17 bands, 275 irreducible k-points): 2 s on 4 vCPUs (AMD EPYC).", "Together these used 7.8 vCPU-hours."]}}